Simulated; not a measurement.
{"material": "amorphous Ta₀.₇Si₀.₃O₂.₃₅ on InGaAs₂", "family": "amorphous insulators on silicon, germanium and other cubic channels", "design": {"channel": "InGaAs2", "host": "Ta", "guest": "Si", "share": 0.3, "nitrogen": 0}, "what": "one cell of amorphous Ta₀.₇Si₀.₃O₂.₃₅", "formula": "Ta22O73Si9", "method": "Quenched from the melt with the learned potential PET-MAD, which also gave the vibrations, and relaxed with its cell in r²SCAN (our DFT code). The gap with vibrations is from one snapshot, so its difference from the gap at rest is noisy. A gap is at Γ. It passes over one filled level for every 20 anions, and up to as many empty ones that are spread over fewer than ten atoms. The optical permittivity is from r²SCAN in VASP.", "check_against_measurements": {"summary": "This method failed its check, against internal photoemission from one group on 12 channels and photoemission from seven groups on silicon. Between channels, a change in the insulator's conduction edge over the channel's valence edge was 0.68 eV off (root mean square), where 0.5 was allowed and predicting no change gives 0.70. A change of insulator was 0.69 eV off for electrons, against 0.64, and 0.87 for holes, against 0.92. Without silica, both were about twice as far off as predicting no change. Against internal photoemission, the conduction edges of insulators other than silica lay 0.5 eV too low on silicon, on average, and 0.5 eV too high on germanium. Barriers for holes were 0.7 eV too high on average, and Al₂O₃'s and HfO₂'s on silicon 0.9 to 2.3 eV too high. Nine of the alloy channels weren't compared, SiGe among them. The channel's gap, which the barrier for electrons subtracts, is unchecked, as are the density, the permittivity and the bonds.", "properties": {}}, "caveats": ["By our own rule, a cell is partly crystallised if its cations' strongest Bragg peak is over half a perfect crystal's. Glassy ones have 0.15 to 0.4 of it, and some lie between.", "The hybrid's gaps of these glasses can miss those of real films by about 2 eV either way. Silica's is 9.9 eV against a measured 8.9 (Afanas'ev and Stesmans, 2000)."], "quench_ps": 13.8, "partly_crystallised": false, "density_g_cm3": 5.328, "optical_permittivity_zz": 3.201, "gap_ev": {"r2scan": 4.211, "hse06": 5.312, "dielectric_dependent_pbe0": 6.682, "dielectric_dependent_pbe0_with_vibrations": 6.184}, "cations": {"Si": {"anions_around": 4.0, "median_bond_angstrom": 1.623}, "Ta": {"anions_around": 5.5, "median_bond_angstrom": 1.94}}, "largest_force_left_ev_angstrom": 0.025, "structure_from_learned_potential": {"lattice_angstrom": [[11.896, 0.0, 0.0], [0.0, 11.896, 0.0], [0.0, 0.0, 11.896]], "sites_fractional": [["O", 0.5261, 0.9084, 0.5609], ["Ta", 0.1882, 0.6227, 0.9978], ["Ta", 0.3134, 0.3102, 0.2544], ["Ta", 0.0551, 0.9756, 0.3667], ["O", 0.094, 0.0896, 0.2469], ["O", 0.9876, 0.1736, 0.6745], ["O", 0.1558, 0.2681, 0.5723], ["Ta", 0.4431, 0.7841, 0.6469], ["Si", 0.3171, 0.0419, 0.6516], ["O", 0.3573, 0.694, 0.5556], ["O", 0.1379, 0.6202, 0.1513], ["O", 0.5784, 0.7583, 0.3905], ["Ta", 0.6943, 0.2247, 0.8485], ["Ta", 0.2136, 0.3864, 0.6552], ["O", 0.6622, 0.0764, 0.9032], ["O", 0.308, 0.1793, 0.3407], ["O", 0.4681, 0.278, 0.2017], ["O", 0.9113, 0.2576, 0.1868], ["Ta", 0.1992, 0.2978, 0.9505], ["O", 0.3291, 0.6791, 0.9822], ["Ta", 0.757, 0.2326, 0.1077], ["Si", 0.9211, 0.7433, 0.4642], ["O", 0.2884, 0.4747, 0.5433], ["O", 0.5094, 0.9269, 0.8701], ["O", 0.1153, 0.5135, 0.6764], ["O", 0.7776, 0.1707, 0.7256], ["O", 0.4618, 0.0797, 0.0435], ["O", 0.0887, 0.027, 0.0359], ["O", 0.3599, 0.0869, 0.5299], ["Ta", 0.3959, 0.834, 0.929], ["O", 0.781, 0.637, 0.1478], ["O", 0.4759, 0.8515, 0.0602], ["Ta", 0.656, 0.6307, 0.4946], ["O", 0.5512, 0.2445, 0.7785], ["O", 0.8669, 0.3571, 0.6348], ["O", 0.7969, 0.3724, 0.358], ["O", 0.6078, 0.273, 0.0065], ["Ta", 0.0008, 0.6195, 0.7098], ["O", 0.7891, 0.7273, 0.4919], ["O", 0.8714, 0.5426, 0.7435], ["O", 0.3612, 0.3377, 0.6979], ["O", 0.4302, 0.985, 0.3463], ["Ta", 0.7975, 0.4946, 0.2454], ["O", 0.9568, 0.4766, 0.2363], ["O", 0.6894, 0.9822, 0.3785], ["O", 0.9565, 0.7667, 0.7591], ["Si", 0.3259, 0.056, 0.4018], ["O", 0.1642, 0.3405, 0.8018], ["O", 0.9889, 0.6718, 0.5628], ["Si", 0.7822, 0.4481, 0.6923], ["O", 0.3792, 0.2784, 0.9066], ["O", 0.7197, 0.3847, 0.7927], ["Ta", 0.0124, 0.1373, 0.1246], ["O", 0.5085, 0.559, 0.4547], ["O", 0.0788, 0.9443, 0.8442], ["O", 0.0854, 0.6428, 0.8631], ["O", 0.3789, 0.1184, 0.7446], ["O", 0.2025, 0.1421, 0.8958], ["O", 0.71, 0.5679, 0.3522], ["Ta", 0.4611, 0.2297, 0.0505], ["O", 0.215, 0.9803, 0.4004], ["O", 0.0714, 0.2569, 0.0305], ["O", 0.6647, 0.0868, 0.1175], ["O", 0.9042, 0.059, 0.3253], ["O", 0.353, 0.4433, 0.326], ["Ta", 0.8701, 0.2342, 0.3652], ["Ta", 0.1184, 0.6773, 0.2964], ["Ta", 0.5557, 0.9073, 0.411], ["Ta", 0.7655, 0.0108, 0.2373], ["O", 0.2699, 0.6766, 0.3512], ["O", 0.5807, 0.706, 0.6171], ["Si", 0.0948, 0.1448, 0.5972], ["O", 0.1035, 0.8358, 0.2865], ["O", 0.9624, 0.6811, 0.3498], ["Si", 0.1655, 0.0161, 0.9245], ["O", 0.1327, 0.7798, 0.007], ["Si", 0.8659, 0.2209, 0.637], ["O", 0.7126, 0.5159, 0.5952], ["O", 0.1828, 0.0655, 0.6612], ["O", 0.7298, 0.3897, 0.1483], ["Si", 0.0595, 0.4189, 0.3101], ["O", 0.8155, 0.2456, 0.9628], ["O", 0.862, 0.8745, 0.2127], ["Ta", 0.7824, 0.7887, 0.1056], ["O", 0.8325, 0.1846, 0.5105], ["O", 0.8658, 0.074, 0.1035], ["O", 0.2774, 0.9377, 0.9324], ["O", 0.6975, 0.8408, 0.9758], ["O", 0.4203, 0.7386, 0.7954], ["O", 0.1591, 0.3544, 0.24], ["Ta", 0.5976, 0.9635, 0.0058], ["O", 0.1177, 0.5243, 0.3726], ["O", 0.7403, 0.1781, 0.2748], ["O", 0.2965, 0.2753, 0.091], ["Ta", 0.3549, 0.5687, 0.4391], ["Ta", 0.0218, 0.8068, 0.8997], ["Si", 0.4182, 0.2429, 0.7767], ["O", 0.9042, 0.7984, 0.0002], ["O", 0.0517, 0.0897, 0.4832], ["O", 0.9674, 0.8719, 0.4591], ["O", 0.6632, 0.8917, 0.169], ["O", 0.2022, 0.4633, 0.9829], ["O", 0.008, 0.3166, 0.3855], ["O", 0.3392, 0.9107, 0.6707]]}, "structure_after_r2scan": {"lattice_angstrom": [[12.036, 0.098, -0.008], [0.098, 11.521, 0.257], [-0.008, 0.257, 12.148]], "sites_fractional": [["O", 0.5406, 0.9108, 0.5686], ["Ta", 0.1737, 0.6258, 0.0007], ["Ta", 0.317, 0.3217, 0.2554], ["Ta", 0.0735, 0.9798, 0.3668], ["O", 0.1141, 0.0957, 0.249], ["O", 0.9813, 0.1471, 0.6718], ["O", 0.1473, 0.2683, 0.589], ["Ta", 0.4618, 0.778, 0.6532], ["Si", 0.3178, 0.0396, 0.6574], ["O", 0.3732, 0.6874, 0.5676], ["O", 0.1545, 0.6216, 0.1603], ["O", 0.5724, 0.7628, 0.3938], ["Ta", 0.6909, 0.228, 0.8444], ["Ta", 0.2118, 0.3881, 0.6637], ["O", 0.6653, 0.0737, 0.9084], ["O", 0.3139, 0.1898, 0.3495], ["O", 0.4682, 0.2885, 0.1985], ["O", 0.9071, 0.2637, 0.1784], ["Ta", 0.1972, 0.2955, 0.9602], ["O", 0.3101, 0.6784, 0.9665], ["Ta", 0.7575, 0.2363, 0.102], ["Si", 0.9221, 0.7481, 0.4552], ["O", 0.2864, 0.468, 0.5394], ["O", 0.4917, 0.9519, 0.8779], ["O", 0.128, 0.5288, 0.6798], ["O", 0.7717, 0.1651, 0.7253], ["O", 0.4591, 0.0803, 0.0566], ["O", 0.0786, 0.0185, 0.0498], ["O", 0.3626, 0.0901, 0.5387], ["Ta", 0.3951, 0.8313, 0.9253], ["O", 0.7767, 0.6302, 0.1356], ["O", 0.4693, 0.835, 0.0541], ["Ta", 0.6612, 0.6291, 0.4852], ["O", 0.5452, 0.2407, 0.7819], ["O", 0.8739, 0.3456, 0.6332], ["O", 0.7984, 0.367, 0.3562], ["O", 0.6022, 0.2802, 0.9979], ["Ta", 0.0019, 0.6258, 0.7046], ["O", 0.79, 0.734, 0.4763], ["O", 0.8785, 0.5375, 0.7359], ["O", 0.3612, 0.3492, 0.7055], ["O", 0.443, 0.9988, 0.3588], ["Ta", 0.7961, 0.4908, 0.2428], ["O", 0.9551, 0.4805, 0.2341], ["O", 0.7038, 0.9742, 0.3718], ["O", 0.959, 0.7786, 0.7438], ["Si", 0.3343, 0.0626, 0.4124], ["O", 0.1675, 0.3395, 0.8089], ["O", 0.9843, 0.6714, 0.5572], ["Si", 0.7925, 0.4445, 0.6826], ["O", 0.3752, 0.2768, 0.9105], ["O", 0.7185, 0.3861, 0.7784], ["Ta", 0.0096, 0.133, 0.1384], ["O", 0.5169, 0.5516, 0.4603], ["O", 0.0697, 0.9544, 0.853], ["O", 0.0752, 0.6479, 0.8616], ["O", 0.3652, 0.123, 0.7488], ["O", 0.2007, 0.1366, 0.9134], ["O", 0.7114, 0.5721, 0.3434], ["Ta", 0.4614, 0.2368, 0.0532], ["O", 0.2296, 0.979, 0.4089], ["O", 0.0722, 0.2522, 0.0418], ["O", 0.6606, 0.0946, 0.1181], ["O", 0.923, 0.0599, 0.3017], ["O", 0.3556, 0.4533, 0.3271], ["Ta", 0.8712, 0.2222, 0.3636], ["Ta", 0.1241, 0.6751, 0.3003], ["Ta", 0.5674, 0.9154, 0.4203], ["Ta", 0.7641, 0.005, 0.2253], ["O", 0.2679, 0.6783, 0.3679], ["O", 0.5942, 0.6975, 0.6141], ["Si", 0.0929, 0.1371, 0.5992], ["O", 0.1134, 0.8418, 0.2882], ["O", 0.9676, 0.6872, 0.3456], ["Si", 0.1562, 0.0087, 0.9413], ["O", 0.1009, 0.777, 0.012], ["Si", 0.8631, 0.2053, 0.6352], ["O", 0.7287, 0.5118, 0.5805], ["O", 0.183, 0.0507, 0.6585], ["O", 0.723, 0.3919, 0.1478], ["Si", 0.0581, 0.4166, 0.3054], ["O", 0.8068, 0.2529, 0.956], ["O", 0.8564, 0.867, 0.1949], ["Ta", 0.7728, 0.7854, 0.0912], ["O", 0.8322, 0.1733, 0.5093], ["O", 0.8597, 0.0784, 0.1008], ["O", 0.2641, 0.9221, 0.9432], ["O", 0.675, 0.835, 0.9722], ["O", 0.4527, 0.7366, 0.8035], ["O", 0.1616, 0.3606, 0.2377], ["Ta", 0.5865, 0.9688, 0.0061], ["O", 0.1112, 0.5185, 0.3743], ["O", 0.7464, 0.1737, 0.2709], ["O", 0.2992, 0.2867, 0.093], ["Ta", 0.3627, 0.569, 0.4491], ["Ta", 0.0065, 0.8099, 0.8905], ["Si", 0.4131, 0.2449, 0.7836], ["O", 0.8808, 0.802, 0.9762], ["O", 0.0589, 0.0948, 0.4802], ["O", 0.9716, 0.8785, 0.4523], ["O", 0.6575, 0.8926, 0.1614], ["O", 0.1807, 0.4632, 0.9859], ["O", 0.0066, 0.3058, 0.375], ["O", 0.3527, 0.9058, 0.681]]}, "run_times": ["r²SCAN and HSE06 on the channel's crystal in our DFT code (8 atoms): 279 s on 16 vCPUs (AMD EPYC).", "melt, quench and vibrations of the glass with PET-MAD, 6 runs (104 atoms): 1,249 to 1,874 s each on 4 vCPUs (AMD EPYC, Intel Xeon).", "r²SCAN relaxation of the glass in our DFT code, 6 runs (104 atoms): 142 to 403 s each on 16 vCPUs (AMD EPYC, Intel Xeon).", "levels of the glass in our DFT code, once with HSE06 and twice with dielectric-dependent PBE0, 6 runs (104 atoms): 232 to 567 s each on 16 vCPUs (AMD EPYC, Intel Xeon).", "melt and quench of the insulator on the channel with PET-MAD, 10 runs (244 atoms): 853 to 1,326 s each on 16 vCPUs (AMD EPYC, Intel Xeon).", "r²SCAN relaxation of the stack in our DFT code, 10 runs (244 atoms): 240 to 508 s each on 16 vCPUs (AMD EPYC, Intel Xeon)."]}